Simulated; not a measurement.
{"formula": "Ba3Pt2O7", "space_group": "Cc", "property": "surface energy and work function", "of": {"face": "(1 1 0)", "terminations": ["O (out of 4 O), with O at 0.11 Å beneath it as cut", "3 O (out of 4 O), with Pt at 0.72 Å beneath it as cut"]}, "method": {"name": "r²SCAN on a slab", "program": "dft", "known_error": "In our r²SCAN tests on four faces of Fe and Ni, work functions were 0.25 to 1.0 eV too low, and Fe's mean surface energy matched measurement; other magnets' are untested."}, "notes": ["The slab was started in the crystal's magnetic order, and no other was tried at the face.", "The surface stress is rough: in our test on one face of a metal, it went from 0.8 to 1.9 N/m with the mesh and the thickness.", "The moments are sizes, for each element's outermost atoms, however deep those lie. Each is within a sphere whose radius is about 0.4 of its atom's shortest bond, so a change in that bond at the face changes the value by that alone.", "The cut shares one plane's atoms unevenly between the two sides, and a face that ends in a whole plane can have very different values.", "The cut breaks 21.5 Ba–O (2.58 to 3.31 Å) and 3.4 Pt–O (1.98 to 2.15 Å) bonds per nm², for the two new faces together.", "The slab's two sides differ, so its energy and stress are their means, and any pair of numbers is in the order of the terminations.", "The slab is bare and stoichiometric. A learned potential (PET-OMat) chose its cut and starting positions, from which r²SCAN relaxed it, with its middle held. A reconstruction may have been missed, and no other thickness was tried.", "The values leave out spin–orbit coupling.", "The remaining notes are on the crystal's structure and ground state.", "Without a U, r²SCAN can turn an insulating oxide or halide with moments into a metal.", "The magnetic orders were compared without spin–orbit coupling, which is strong on Pt, and can change which is lowest.", "r²SCAN can give a metal moments that are too large, or that the real one lacks, and can choose the wrong order."], "caution": "The crystal's structure or ground state is in some doubt; see the notes after the results.", "values": {"mean_surface_energy_J_per_m2": 1.03, "work_function_eV": [4.92, 4.15], "mean_tensile_surface_stress_averaged_over_directions_N_per_m": -1.1, "outer_atoms_move_out_from_slab_middle_A": [{"O": -0.63}, {"O": {"least": -0.75, "greatest": -0.17}}], "moment_within_spheres_of_topmost_atoms_μB": [{"Pt": 0.35}, {"Pt": 0.28}], "their_moment_within_spheres_in_the_crystal_μB": [{"Pt": 0.06}, {"Pt": 0.21}]}, "structure": {"cell": {"a": 10.17, "b": 17.544, "c": 8.728, "beta": 90.67}, "sites": [["Ba", "4a", 0, 0.0033, 0], ["Ba", "4a", 0.0047, 0.3288, 1.0036], ["Ba", "4a", 0.1387, 0.4879, 0.7286], ["Ba", "4a", 0.1542, 0.1512, 0.2355], ["Ba", "4a", 0.162, 0.1674, 0.7481], ["Ba", "4a", 0.494, 0.1696, 0.9919], ["Pt", "4a", 0.2704, 0.333, 0.2457], ["Pt", "4a", 0.3359, 0.0137, 0.8549], ["Pt", "4a", 0.3331, 0.3326, 0.5843], ["Pt", "4a", 0.3371, 0.3365, 0.9067], ["O", "4a", 0.001, 0.1682, 0.9744], ["O", "4a", 0.0075, 0.4813, 0.4702], ["O", "4a", 0.0089, 0.1567, 0.5145], ["O", "4a", 0.1541, 0.0064, 0.7557], ["O", "4a", 0.1751, 0.3299, 0.7462], ["O", "4a", 0.2623, 0.0903, 0.9848], ["O", "4a", 0.2635, 0.4039, 0.4236], ["O", "4a", 0.2623, 0.4068, 0.0659], ["O", "4a", 0.2664, 0.2586, 0.4255], ["O", "4a", 0.2737, 0.2625, 0.0656], ["O", "4a", 0.3849, 0.0876, 0.3037], ["O", "4a", 0.3948, 0.4109, 0.7429], ["O", "4a", 0.3984, 0.0937, 0.7262], ["O", "4a", 0.4073, 0.2626, 0.7486]], "relaxed_in": "r²SCAN", "starting_structure": "a calculated one from the Materials Project", "slab": {"atoms": 96, "thickness_A": 17.6, "surface_cell": {"a": 8.73, "b": 10.14, "gamma": 89.7}}}, "ground_state": {"method": "r²SCAN", "program": "dft", "energy_above_hull_meV_per_atom": 85, "magnetic_order": "ferromagnetic", "kind_of_order_is_decided_in_this_method": false}, "notes_on_the_results": {"notes": ["Another cut of this face gives 0.92 J/m², as the mean of its two sides.", "The remaining notes are on the crystal's structure and ground state.", "The magnetic order is undecided, since the lowest states are too close to rank with confidence.", "The ground state's Fermi level lies about 0.5 eV below a gap of about 0.5 eV, with 4 holes between them for every 48 atoms."]}, "run_times": {"this_property": ["The learned potential PET-OMat, first guess at the structure, which DFT may not use (48 atoms): 12 s on 4 vCPUs (Intel Xeon).", "The learned potential PET-OMat, screening and relaxations of candidate slabs, 4 runs: from 1.9 min (at most 96 atoms, 1 face) to 6.4 min (at most 155 atoms, 6 faces) on 16 vCPUs, summing to 15 min.", "r²SCAN relaxation in a fixed cell, 2 runs (144 atoms, 15 k-points, spin-polarised, cell with vacuum, 8 steps): 19 to 22 min each on 32 vCPUs (Intel Xeon).", "r²SCAN relaxation in a fixed cell, 4 runs (96 atoms, 20 k-points, spin-polarised, cell with vacuum): from 12 min (9 steps) to 34 min (10 steps) on 16 vCPUs (Intel Xeon), summing to 91 min.", "r²SCAN single point, 4 runs (spin-polarised): from 7.2 min (48 atoms, 336 k-points) to 16 min (144 atoms, 28 k-points, cell with vacuum) on 32 vCPUs (Intel Xeon), summing to 50 min.", "r²SCAN single point, 4 runs (96 atoms, 42 k-points, spin-polarised, cell with vacuum): 15 to 24 min each on 16 vCPUs (Intel Xeon), summing to 76 min.", "r²SCAN single point (48 atoms, 364 k-points, spin-polarised): 24 s on one H100 GPU.", "Together these used 97 vCPU-hours and 24 s of an H100.", "These runs were for 6 cuts of its faces together."]}}